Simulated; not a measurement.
{"formula": "Fe2Zn3", "space_group": "I4/mmm", "property": "optical response and colour of a metal", "method": {"name": "r²SCAN", "program": "dft", "known_error": "In our tests on 21 metals, its reflectance near 633 nm missed the measured one by 4 percentage points in the median, but by 19 to 28 in copper, TiN and AuAl₂, and in an earlier test by 38 in VN."}, "notes": ["The spectrum is that of independent particles, without local fields or spin–orbit coupling. The free electrons' damping isn't calculated, but taken as 0.1 eV. The transitions between bands are smeared by 0.1 eV, and their lifetimes, which would smooth peaks and dips, are left out.", "A reflectance is a flat surface's at normal incidence, and the colour is that of its mirror reflection in daylight. They and ε are means over polarisations. The film is free-standing and has that mean ε, and the sunlight is AM1.5G. The sphere is far smaller than the wavelength, and a value for a range is a mean over photon energy.", "These are the figures of the magnetic order that is given, and can change much with that order. The plasma energy and colour can be far off if the moments are false.", "The lowest plasmon is taken as the first energy at which ε₁ rises through zero with an ε₂ under 2, or under 5 if that zero is sharp. The strongest peak of energy loss can lie far higher. Over 8 eV ε₁ often grazes zero, so the plasmon can be many eV wide, and another zero could have counted. Its energy hasn't been tested against measurement.", "The remaining notes are on the crystal's structure and ground state.", "r²SCAN puts the magnetic metals Cr, Fe and Co too low in energy beside many of their compounds, so one that has been made can seem unstable, most of all where that element is among its competing phases.", "r²SCAN can give a metal moments that are too large, or that the real one lacks, and can choose the wrong order."], "caution": "The crystal's structure or ground state is in some doubt; see the notes after the results.", "values": {"unscreened_plasma_energy_of_free_electrons_eV": 6.46, "polarisation_of_plasmon_and_onset": "none, as they are those of the mean ε", "lowest_plasmon_eV": 14.85, "interband_onset_eV": null, "reflectance_percent": {"450 nm": 50, "550 nm": 53, "633 nm": 60, "650 nm": 60}, "permittivity_at_633_nm": {"ε1": -6.7, "ε2": 16}, "interband_ε2": {"0.5 eV": 50, "0.75 eV": 49, "1 eV": 35, "1.25 eV": 20, "1.5 eV": 15, "2 eV": 15, "3 eV": 13, "5 eV": 9.0}, "plasmonic_quality_−ε1/ε2_at_633_nm": 0.43, "colour_CIELAB": {"L*": 78, "a*": 4, "b*": 4, "C*": 6}, "sunlight_absorbed_by_an_opaque_piece_percent": 34, "daylight_through_a_10_nm_film_percent": 30, "width_of_hyperbolic_range_eV": 0.0, "absorption_of_a_small_sphere_in_water_um2_per_um3": {"400 to 700 nm": 18, "700 to 1350 nm": 5.0}, "mean_interband_ε2_from_800_to_2500_nm": 33}, "structure": {"cell": {"a": 2.567, "c": 19.494}, "sites": [["Fe", "4e", 0, 0, 0.4008], ["Zn", "2a", 0, 0, 0], ["Zn", "4e", 0, 0, 0.197]], "relaxed_in": "r²SCAN", "starting_structure": "a calculated one from the Alexandria database"}, "ground_state": {"method": "r²SCAN", "program": "dft", "energy_above_hull_meV_per_atom": 16, "magnetic_order": "ferromagnetic"}, "notes_on_the_results": {"notes": ["The free electrons' plasma energy is 6.46 eV (6.5 across c and 6.4 along c). With the transitions between bands, the lowest plasmon lies at 14.85 eV, where the mean ε₁ rises through zero and ε₂, with the free electrons' part, is 0.95.", "Up to 8 eV, the mean ε₂ of the transitions between bands has a local peak of 11 at 4.8 eV. It is already over 1 at 0.3 eV, the lowest energy that is looked at, so no onset is given. A clear window, in which it stays under 1 just above the plasmon, is looked for only where the plasmon lies under 5 eV.", "At 633 nm, depending on the polarisation, it reflects 58% across c and 64% along c, a contrast of 6 points.", "The absorption of a small sphere of it in water has no strong, clear peak between 0.5 and 5 eV, but rises to 60 μm² per μm³ by 5 eV. The sphere's plasmon needs ε₁ near −3.5 and a small ε₂.", "From 4.27 eV to 4.55 eV, ε₁ is negative for one polarisation and positive for another, and that is the widest of several such stretches. But to count as hyperbolic it has to be larger in size than ε₂ in both, and no such range is 0.05 eV wide. Within that stretch it comes nearest at 4.36 eV, where ε is −1.4 + 8.3i across c and 0.25 + 9.0i along c.", "The remaining notes are on the crystal's structure and ground state.", "Learned potentials relaxed some other structures of this formula and put them higher, and DFT didn't calculate them, so one may still be lower."]}, "run_times": {"this_property": ["r²SCAN single point with independent-particle optics (5 atoms, 1,600 k-points, 31 empty bands, k·p interpolation between the k-points, spin-polarised): 26 min on 4 vCPUs (Intel Xeon)."]}}